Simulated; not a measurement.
{"formula": "SnP3O9", "space_group": "P-6c2", "property": "band gap", "method": {"name": "HSE06, without phonons or spin–orbit coupling, but for the values that name the coupling", "program": "dft", "known_error": "We have no test on such magnets, and in our tests on 44 magnetic insulators of 3d metals HSE06 missed the measured gap by 0.7 eV on average."}, "notes": ["Whether the gap is direct is judged in the zone of the magnetic cell, which is twice as large as the crystal's primitive cell and folds its bands.", "That is with the moments along c, and is only an estimate, since a magnet's band edges may be other states in the two methods.", "The remaining notes are on the crystal's structure and ground state.", "r²SCAN can choose the wrong magnetic order, or give one to a crystal that really has none."], "caution": "The crystal's structure or ground state is in some doubt; see the notes after the results.", "values": {"band_gap_eV": 1.35, "gap_type": "indirect", "least_direct_gap_eV": 1.4, "band_gap_with_spin_orbit_eV": 1.35, "sizes_of_the_largest_moments_within_atomic_spheres_μB": {"Sn": 0.22}}, "structure": {"cell": {"a": 6.765, "c": 10.203}, "sites": [["Sn", "2a", 0, 0, 0], ["P", "6k", 0.1085, 0.3925, 0.25], ["O", "6k", 0.1021, 0.6247, 0.25], ["O", "12l", 0.2638, -0.0049, 0.1251]], "relaxed_in": "r²SCAN", "starting_structure": "a calculated one from the Materials Project"}, "ground_state": {"method": "r²SCAN", "program": "dft", "energy_above_hull_meV_per_atom": 94, "band_gap_eV": 0.54, "band_gap_with_spin_orbit_eV": 0.53, "magnetic_order": "antiferromagnetic"}, "notes_on_the_results": {"notes": ["Spin–orbit coupling doesn't change the gap in r²SCAN on this structure, and so is taken not to change HSE06's.", "The remaining notes are on the crystal's structure and ground state.", "Another structure of this formula, one from the Materials Project in space group P312, lies 61 meV per atom below the crystal.", "By the formula's charges, its Sn has a partly filled s shell, so in the real crystal those ions may split into two valences, and have no moments. In our tests the lowest forms of BaBiO₃, SrBiO₃ and BiO₂ had two Bi sites and no moments."]}, "run_times": {"this_property": ["HSE06 single point with band energies (52 atoms, 12 k-points, bands at 6 k-points, spin-polarised): 1.7 min on 32 vCPUs (Intel Xeon)."]}}